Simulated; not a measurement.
{"formula": "Ca2VWO6", "space_group": "C2/m", "property": "magnetic ground state among collinear orders", "method": {"name": "r²SCAN+U (U = 1 eV on V and 3 eV on W)", "program": "dft", "known_error": "On oxides and halides with a U in our tests, it told rightly whether a magnet has a net moment or is an antiferromagnet in 158 of 184, missed measured ordered moments by 0.3 μB on average, and gave an order to 10 of 11 that really have none. Its competing phases and elements may have used any of our builds. Put on one zero, their energies agreed within 0.13 meV per atom in nine of ten, but about one magnetic run in fifty ended in another state."}, "notes": ["The moments are spins alone, and a site's is that within a sphere whose radius is about 0.4 of its atom's shortest bond.", "The values with spin–orbit coupling rest on a further run, with no atom moved and the spins started along c. All the others leave it out.", "In our tests on oxides, the gap in r²SCAN with a U missed measured ones by 0.5 eV on average, and was about as often too wide as too narrow."], "caution": "Some of these results are doubtful; see the notes after them.", "values": {"magnetic_order": "antiferromagnetic", "kind_of_order_is_decided_in_this_method": true, "net_moment_μB_per_formula_unit": 0.0, "site_moments_μB": {"V": [1.94, -1.94], "W": [0.06, -0.06]}, "with_spin_orbit": {"sizes_of_spin_moments_μB": {"V": 1.94}}, "without_it_on_the_same_k_points": {"sizes_of_spin_moments_μB": {"V": 1.94}}, "list_of_orders": [{"order": "the ground state's order (spins opposed in half of the V–V pairs at 5.48 Å and 3/4 at 5.51 Å)", "energy_meV_per_magnetic_atom": -34}, {"order": "spins opposed in all of the V–V pairs at 5.48 Å and half at 5.51 Å", "energy_meV_per_magnetic_atom": -17.9}, {"order": "spins opposed in half of the V–V pairs at 5.48 Å and half at 5.51 Å", "energy_meV_per_magnetic_atom": -17.7}, {"order": "spins opposed in none of the V–V pairs at 5.48 Å and 3/4 at 5.51 Å", "energy_meV_per_magnetic_atom": -11.8}, {"order": "parallel spins", "energy_meV_per_magnetic_atom": 0}]}, "structure": {"cell": {"a": 9.476, "b": 5.506, "c": 5.51, "beta": 125.33}, "sites": [["Ca", "4i", 0.25, 0, 0.7329], ["V", "2a", 0, 0, 0], ["W", "2d", 0, 0.5, 0.5], ["O", "4i", 0.2608, 0, 0.1652], ["O", "8j", 0.052, 0.2559, 0.3116]], "relaxed_in": "r²SCAN+U (U = 1 eV on V and 3 eV on W)", "starting_structure": "a calculated one from the Materials Project"}, "ground_state": {"method": "r²SCAN+U", "program": "dft", "energy_above_hull_meV_per_atom": 21}, "notes_on_the_results": {"notes": ["By their coarse meshes of k-points, the list's energies can be several meV off.", "Another structure of this formula, one from the Materials Project in space group P2_1/c, lies 19 meV per atom below the crystal.", "The lowest calculated mixture of competing phases rests on the fitted energy of W, with which that metal's compounds are usually off by 0.1 eV for each of its atoms, and seldom by over 0.3. Alloys and other metal-rich compounds of W are left out in r²SCAN+U, and one of them might lower the mixture.", "Spins are opposed in half of the V–V pairs at 5.48 Å and in 3/4 at 5.50 Å. The spins form alternating (1 1 −1) layers, 3.9 Å apart.", "This is the lowest state found from seven collinear starts. The list's distances and energies, per V, are from rougher runs with fewer k-points, on the structure relaxed from parallel spins. With the two compared states relaxed and with the full k-points, this state lies 35 meV per V below parallel spins. The list leaves out further states, from −8.8 up."]}}